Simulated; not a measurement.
{"series": "On fluorinated α-Al₂O₃(0001), with 10.2 F per nm², one Al atom takes 2 of an anionic ligand in exchange for the surface's halide", "what_changes": "the ligand", "about": "These values are gathered from the members' own records, and the series may have further members that aren't given here. A pair of members is compared in the methods that have both. The methods disagree on it if two put it in opposite orders, each by more than any stated margin, and it's otherwise too close to tell if one is within that margin. Signs are counted likewise. A percentage is null where the mean size is within the margin. Agreement between methods doesn't show that they're right.", "quantities": [{"quantity": "the energy to take up the last ligand from its acid, in eV", "methods_and_checks": ["A model of a step in thermal atomic layer etching. Materials and reagents are varied systematically, so this pair needn't be a known or workable etch. Each value is the energy of its equation's right side less the left, so a large positive one is a very unfavourable step. What isn't in square brackets is a gas. Each gas is the one written molecule, though some would condense or form dimers, as those of Al and Ga do strongly. Plane-wave PAW DFT, with no zero-point terms. Learned potentials proposed the structures, r²SCAN+rVV10 converged them, and any other method is a single point on those. RPBE has no dispersion term, so can put a state that dispersion binds, as it does a large adsorbed molecule, far too high. This sort missed our check against the temperatures at which chlorosilanes and TiCl₄ begin to etch fluoride powders, which tests only an order. Over 17 cases, the energy of an atom's whole removal from one flat face in r²SCAN+rVV10 put 28 of 38 like pairs (74%) in the measured order, where the mark was 75% and chance gives 50%. Those cases rest on seven slabs, and no other ligand or sort of surface was tested. With two or more ligands on the atom, one search alone can miss a far lower form. "], "members": [{"member": "Br", "note": "[Al with 1 Br] + HBr → [Al with 2 Br] + HF. It starts from a rebuilt surface, 0.97 eV below the prepared one in r²SCAN+rVV10, in which the Al atom has moved 5.5 Å and has 3 F and 3 O as neighbours. Its own record lists a doubt.", "r²SCAN+rVV10": 0.51, "HSE06-D3(BJ)": 0.26, "rev-vdW-DF2": 0.47, "RPBE": 0.53, "ωB97M-V": 0.45}, {"member": "CF₃COO", "note": "[Al with 1 CF₃COO] + CF₃COOH → [Al with 2 CF₃COO] + HF. It starts from a rebuilt surface, 0.97 eV below the prepared one in r²SCAN+rVV10, in which the Al atom has moved 5.5 Å and has 3 F and 3 O as neighbours. Its own record lists a doubt.", "r²SCAN+rVV10": -0.26, "HSE06-D3(BJ)": -0.29, "rev-vdW-DF2": -0.2, "RPBE": 0.32, "ωB97M-V": -0.32}, {"member": "CH₃", "note": "[Al with 1 CH₃] + CH₄ → [Al with 2 CH₃] + HF. It starts from a rebuilt surface, 0.97 eV below the prepared one in r²SCAN+rVV10, in which the Al atom has moved 5.5 Å and has 3 F and 3 O as neighbours. With 1 CH₃, 1 of the surface's own F has gone to a new site, and that state's energy includes this, on which the methods can differ much. With 2 CH₃, the Al atom has moved 2.2 Å from its place in the rebuilt surface. By a learned potential, the surface with 2 CH₃ on its Al atom and 2 F fewer is metastable by about 1.5 eV. Its own record lists a doubt.", "r²SCAN+rVV10": 3.04, "HSE06-D3(BJ)": 2.87, "rev-vdW-DF2": 2.89, "RPBE": 2.92, "ωB97M-V": 2.95}, {"member": "CH₃COO", "note": "[Al with 1 CH₃COO] + CH₃COOH → [Al with 2 CH₃COO] + HF. It starts from a rebuilt surface, 0.97 eV below the prepared one in r²SCAN+rVV10, in which the Al atom has moved 5.5 Å and has 3 F and 3 O as neighbours. Its own record lists a doubt.", "r²SCAN+rVV10": -0.54, "HSE06-D3(BJ)": -0.61, "rev-vdW-DF2": -0.48, "RPBE": 0.11, "ωB97M-V": -0.61}, {"member": "Cl", "note": "[Al with 1 Cl] + HCl → [Al with 2 Cl] + HF. It starts from a rebuilt surface, 0.97 eV below the prepared one in r²SCAN+rVV10, in which the Al atom has moved 5.5 Å and has 3 F and 3 O as neighbours. By a learned potential, the surface with 2 Cl on its Al atom and 2 F fewer is metastable by about 0.2 eV. Its own record lists a doubt.", "r²SCAN+rVV10": 0.4, "HSE06-D3(BJ)": 0.22, "rev-vdW-DF2": 0.38, "RPBE": 0.5, "ωB97M-V": 0.34}, {"member": "C₂H₅", "note": "[Al with 1 C₂H₅] + C₂H₆ → [Al with 2 C₂H₅] + HF. It starts from a rebuilt surface, 0.97 eV below the prepared one in r²SCAN+rVV10, in which the Al atom has moved 5.5 Å and has 3 F and 3 O as neighbours. With 1 C₂H₅, 1 of the surface's own F has gone to a new site, and that state's energy includes this, on which the methods can differ much. With 2 C₂H₅, the Al atom has moved 2.1 Å from its place in the rebuilt surface. By a learned potential, the surface with 2 C₂H₅ on its Al atom and 2 F fewer is metastable by about 1.4 eV. Its own record lists a doubt.", "r²SCAN+rVV10": 3.07, "HSE06-D3(BJ)": 2.87, "rev-vdW-DF2": 2.93, "RPBE": 3.09, "ωB97M-V": 2.97}, {"member": "H", "note": "[Al with 1 H] + H₂ → [Al with 2 H] + HF. It starts from a rebuilt surface, 0.97 eV below the prepared one in r²SCAN+rVV10, in which the Al atom has moved 5.5 Å and has 3 F and 3 O as neighbours. With 1 H, 1 of the surface's own F has gone to a new site, and that state's energy includes this, on which the methods can differ much. With 2 H, a ligand is mainly bonded to a neighbouring Al atom. By a learned potential, the surface with 2 H on its Al atom and 2 F fewer is metastable by about 0.6 eV. Its own record lists a doubt.", "r²SCAN+rVV10": 2.33, "HSE06-D3(BJ)": 2.17, "rev-vdW-DF2": 2.24, "RPBE": 2.2, "ωB97M-V": 2.3}, {"member": "HCOO", "note": "[Al with 1 HCOO] + HCOOH → [Al with 2 HCOO] + HF. It starts from a rebuilt surface, 0.97 eV below the prepared one in r²SCAN+rVV10, in which the Al atom has moved 5.5 Å and has 3 F and 3 O as neighbours. Its own record lists a doubt.", "r²SCAN+rVV10": -0.28, "HSE06-D3(BJ)": -0.32, "rev-vdW-DF2": -0.22, "RPBE": 0.18, "ωB97M-V": -0.34}, {"member": "I", "note": "[Al with 1 I] + HI → [Al with 2 I] + HF. It starts from a rebuilt surface, 0.97 eV below the prepared one in r²SCAN+rVV10, in which the Al atom has moved 5.5 Å and has 3 F and 3 O as neighbours. Its own record lists a doubt.", "r²SCAN+rVV10": 0.7, "HSE06-D3(BJ)": 0.35, "rev-vdW-DF2": 0.64, "RPBE": 0.74, "ωB97M-V": 0.63}, {"member": "Me₂amd", "note": "[Al with 1 Me₂amd] + H(Me₂amd) → [Al with 2 Me₂amd] + HF. It starts from a rebuilt surface, 0.97 eV below the prepared one in r²SCAN+rVV10, in which the Al atom has moved 5.5 Å and has 3 F and 3 O as neighbours. Me₂amd is N,N'-dimethylacetamidinate. Its own record lists a doubt.", "r²SCAN+rVV10": 0.09, "HSE06-D3(BJ)": -0.1, "rev-vdW-DF2": 0.08, "RPBE": 1.24, "ωB97M-V": -0.12}, {"member": "NH₂", "note": "[Al with 1 NH₂] + NH₃ → [Al with 2 NH₂] + HF. It starts from a rebuilt surface, 0.97 eV below the prepared one in r²SCAN+rVV10, in which the Al atom has moved 5.5 Å and has 3 F and 3 O as neighbours. Its own record lists a doubt.", "r²SCAN+rVV10": 0.36, "HSE06-D3(BJ)": 0.21, "rev-vdW-DF2": 0.3, "RPBE": 0.41, "ωB97M-V": 0.3}, {"member": "NMe₂", "note": "[Al with 1 NMe₂] + HNMe₂ → [Al with 2 NMe₂] + HF. It starts from a rebuilt surface, 0.97 eV below the prepared one in r²SCAN+rVV10, in which the Al atom has moved 5.5 Å and has 3 F and 3 O as neighbours. NMe₂ is dimethylamide. Its own record lists a doubt.", "r²SCAN+rVV10": 0.55, "HSE06-D3(BJ)": 0.38, "rev-vdW-DF2": 0.49, "RPBE": 1.08, "ωB97M-V": 0.43}, {"member": "OCH₃", "note": "[Al with 1 OCH₃] + CH₃OH → [Al with 2 OCH₃] + HF. It starts from a rebuilt surface, 0.97 eV below the prepared one in r²SCAN+rVV10, in which the Al atom has moved 5.5 Å and has 3 F and 3 O as neighbours. Its own record lists a doubt.", "HSE06-D3(BJ)": -0.21, "rev-vdW-DF2": -0.15, "ωB97M-V": -0.19}, {"member": "OH", "note": "[Al with 1 OH] + H₂O → [Al with 2 OH] + HF. It starts from a rebuilt surface, 0.97 eV below the prepared one in r²SCAN+rVV10, in which the Al atom has moved 5.5 Å and has 3 F and 3 O as neighbours. Its own record lists a doubt.", "r²SCAN+rVV10": 0.02, "HSE06-D3(BJ)": -0.04, "rev-vdW-DF2": 0.01, "RPBE": 0.1, "ωB97M-V": -0.01}, {"member": "OiPr", "note": "[Al with 1 OiPr] + iPrOH → [Al with 2 OiPr] + HF. It starts from a rebuilt surface, 0.97 eV below the prepared one in r²SCAN+rVV10, in which the Al atom has moved 5.5 Å and has 3 F and 3 O as neighbours. OiPr is isopropoxide. Its own record lists a doubt.", "r²SCAN+rVV10": -0.36, "HSE06-D3(BJ)": -0.45, "rev-vdW-DF2": -0.34, "RPBE": 0.32, "ωB97M-V": -0.45}, {"member": "SCH₃", "note": "[Al with 1 SCH₃] + CH₃SH → [Al with 2 SCH₃] + HF. It starts from a rebuilt surface, 0.97 eV below the prepared one in r²SCAN+rVV10, in which the Al atom has moved 5.5 Å and has 3 F and 3 O as neighbours. Its own record lists a doubt.", "r²SCAN+rVV10": 0.53, "HSE06-D3(BJ)": 0.26, "rev-vdW-DF2": 0.49, "RPBE": 0.84, "ωB97M-V": 0.49}, {"member": "acac", "note": "[Al with 1 acac] + Hacac → [Al with 2 acac] + HF. It starts from a rebuilt surface, 0.97 eV below the prepared one in r²SCAN+rVV10, in which the Al atom has moved 5.5 Å and has 3 F and 3 O as neighbours. acac is acetylacetonate. Its own record lists a doubt.", "r²SCAN+rVV10": -0.47, "HSE06-D3(BJ)": -0.54, "rev-vdW-DF2": -0.33, "RPBE": 0.85, "ωB97M-V": -0.63}, {"member": "acnac", "note": "[Al with 1 acnac] + Hacnac → [Al with 2 acnac] + HF. It starts from a rebuilt surface, 0.97 eV below the prepared one in r²SCAN+rVV10, in which the Al atom has moved 5.5 Å and has 3 F and 3 O as neighbours. With 2 acnac, 1 of the surface's own F has gone to a new site, and that state's energy includes this, on which the methods can differ much. acnac is 4-iminopent-2-en-2-olate. Its own record lists a doubt.", "r²SCAN+rVV10": -0.47, "HSE06-D3(BJ)": -0.59, "rev-vdW-DF2": -0.39, "RPBE": 0.55, "ωB97M-V": -0.6}, {"member": "dmae", "note": "[Al with 1 dmae] + Hdmae → [Al with 2 dmae] + HF. It starts from a rebuilt surface, 0.97 eV below the prepared one in r²SCAN+rVV10, in which the Al atom has moved 5.5 Å and has 3 F and 3 O as neighbours. dmae is 2-dimethylaminoethoxide. Its own record lists a doubt.", "r²SCAN+rVV10": -0.68, "HSE06-D3(BJ)": -0.72, "rev-vdW-DF2": -0.49, "RPBE": 1.01, "ωB97M-V": -0.85}, {"member": "hfac", "note": "[Al with 1 hfac] + Hhfac → [Al with 2 hfac] + HF. It starts from a rebuilt surface, 0.97 eV below the prepared one in r²SCAN+rVV10, in which the Al atom has moved 5.5 Å and has 3 F and 3 O as neighbours. With 1 hfac, 1 of the surface's own F has gone to a new site, and that state's energy includes this, on which the methods can differ much. hfac is hexafluoroacetylacetonate. By a learned potential, the surface with 2 hfac on its Al atom and 2 F fewer is metastable by about 0.5 eV. Its own record lists a doubt.", "r²SCAN+rVV10": -0.1, "ωB97M-V": -0.2}]}, {"quantity": "the energy for the atom to leave with its ligands, in eV", "methods_and_checks": ["A model of a step in thermal atomic layer etching. Materials and reagents are varied systematically, so this pair needn't be a known or workable etch. Each value is the energy of its equation's right side less the left, so a large positive one is a very unfavourable step. What isn't in square brackets is a gas. Each gas is the one written molecule, though some would condense or form dimers, as those of Al and Ga do strongly. Plane-wave PAW DFT, with no zero-point terms. Learned potentials proposed the structures, r²SCAN+rVV10 converged them, and any other method is a single point on those. RPBE has no dispersion term, so can put a state that dispersion binds, as it does a large adsorbed molecule, far too high. This sort missed our check against the temperatures at which chlorosilanes and TiCl₄ begin to etch fluoride powders, which tests only an order. Over 17 cases, the energy of an atom's whole removal from one flat face in r²SCAN+rVV10 put 28 of 38 like pairs (74%) in the measured order, where the mark was 75% and chance gives 50%. Those cases rest on seven slabs, and no other ligand or sort of surface was tested. With two or more ligands on the atom, one search alone can miss a far lower form. "], "members": [{"member": "Br", "note": "[Al with 2 Br] → [vacancy] + AlFBr₂. It starts from a rebuilt surface, 0.97 eV below the prepared one in r²SCAN+rVV10, in which the Al atom has moved 5.5 Å and has 3 F and 3 O as neighbours. Its own record lists a doubt.", "r²SCAN+rVV10": 4.22, "HSE06-D3(BJ)": 4.36, "rev-vdW-DF2": 3.78, "RPBE": 2.6, "ωB97M-V": 4.13}, {"member": "CF₃COO", "note": "[Al with 2 CF₃COO] → [vacancy] + AlF(CF₃COO)₂. It starts from a rebuilt surface, 0.97 eV below the prepared one in r²SCAN+rVV10, in which the Al atom has moved 5.5 Å and has 3 F and 3 O as neighbours. Its own record lists a doubt.", "r²SCAN+rVV10": 5.42, "HSE06-D3(BJ)": 5.37, "rev-vdW-DF2": 4.83, "RPBE": 3.22, "ωB97M-V": 5.36}, {"member": "CH₃", "note": "[Al with 2 CH₃] → [vacancy] + AlF(CH₃)₂. It starts from a rebuilt surface, 0.97 eV below the prepared one in r²SCAN+rVV10, in which the Al atom has moved 5.5 Å and has 3 F and 3 O as neighbours. With 2 CH₃, the Al atom has moved 2.2 Å from its place in the rebuilt surface. By a learned potential, the surface with 2 CH₃ on its Al atom and 2 F fewer is metastable by about 1.5 eV. Its own record lists a doubt.", "r²SCAN+rVV10": 2.97, "HSE06-D3(BJ)": 2.99, "rev-vdW-DF2": 2.63, "RPBE": 1.71, "ωB97M-V": 2.87}, {"member": "CH₃COO", "note": "[Al with 2 CH₃COO] → [vacancy] + AlF(CH₃COO)₂. It starts from a rebuilt surface, 0.97 eV below the prepared one in r²SCAN+rVV10, in which the Al atom has moved 5.5 Å and has 3 F and 3 O as neighbours. Its own record lists a doubt.", "r²SCAN+rVV10": 5.7, "HSE06-D3(BJ)": 5.7, "rev-vdW-DF2": 5.14, "RPBE": 3.47, "ωB97M-V": 5.66}, {"member": "Cl", "note": "[Al with 2 Cl] → [vacancy] + AlFCl₂. It starts from a rebuilt surface, 0.97 eV below the prepared one in r²SCAN+rVV10, in which the Al atom has moved 5.5 Å and has 3 F and 3 O as neighbours. By a learned potential, the surface with 2 Cl on its Al atom and 2 F fewer is metastable by about 0.2 eV. Its own record lists a doubt.", "r²SCAN+rVV10": 4.26, "HSE06-D3(BJ)": 4.32, "rev-vdW-DF2": 3.8, "RPBE": 2.6, "ωB97M-V": 4.18}, {"member": "C₂H₅", "note": "[Al with 2 C₂H₅] → [vacancy] + AlF(C₂H₅)₂. It starts from a rebuilt surface, 0.97 eV below the prepared one in r²SCAN+rVV10, in which the Al atom has moved 5.5 Å and has 3 F and 3 O as neighbours. With 2 C₂H₅, the Al atom has moved 2.1 Å from its place in the rebuilt surface. By a learned potential, the surface with 2 C₂H₅ on its Al atom and 2 F fewer is metastable by about 1.4 eV. Its own record lists a doubt.", "r²SCAN+rVV10": 3.19, "HSE06-D3(BJ)": 3.24, "rev-vdW-DF2": 2.8, "RPBE": 1.58, "ωB97M-V": 3.1}, {"member": "H", "note": "[Al with 2 H] → [vacancy] + AlH₂F. It starts from a rebuilt surface, 0.97 eV below the prepared one in r²SCAN+rVV10, in which the Al atom has moved 5.5 Å and has 3 F and 3 O as neighbours. With 2 H, a ligand is mainly bonded to a neighbouring Al atom. By a learned potential, the surface with 2 H on its Al atom and 2 F fewer is metastable by about 0.6 eV. Its own record lists a doubt.", "r²SCAN+rVV10": 3.43, "HSE06-D3(BJ)": 3.36, "rev-vdW-DF2": 3.01, "RPBE": 2.21, "ωB97M-V": 3.22}, {"member": "HCOO", "note": "[Al with 2 HCOO] → [vacancy] + AlF(HCOO)₂. It starts from a rebuilt surface, 0.97 eV below the prepared one in r²SCAN+rVV10, in which the Al atom has moved 5.5 Å and has 3 F and 3 O as neighbours. Its own record lists a doubt.", "r²SCAN+rVV10": 5.44, "HSE06-D3(BJ)": 5.4, "rev-vdW-DF2": 4.88, "RPBE": 3.43, "ωB97M-V": 5.38}, {"member": "I", "note": "[Al with 2 I] → [vacancy] + AlFI₂. It starts from a rebuilt surface, 0.97 eV below the prepared one in r²SCAN+rVV10, in which the Al atom has moved 5.5 Å and has 3 F and 3 O as neighbours. Its own record lists a doubt.", "r²SCAN+rVV10": 4.18, "HSE06-D3(BJ)": 4.45, "rev-vdW-DF2": 3.76, "RPBE": 2.49, "ωB97M-V": 4.13}, {"member": "Me₂amd", "note": "[Al with 2 Me₂amd] → [vacancy] + AlF(Me₂amd)₂. It starts from a rebuilt surface, 0.97 eV below the prepared one in r²SCAN+rVV10, in which the Al atom has moved 5.5 Å and has 3 F and 3 O as neighbours. Its own record lists a doubt.", "r²SCAN+rVV10": 5.9, "HSE06-D3(BJ)": 5.93, "rev-vdW-DF2": 5.29, "RPBE": 2.71, "ωB97M-V": 6.03}, {"member": "NH₂", "note": "[Al with 2 NH₂] → [vacancy] + AlF(NH₂)₂. It starts from a rebuilt surface, 0.97 eV below the prepared one in r²SCAN+rVV10, in which the Al atom has moved 5.5 Å and has 3 F and 3 O as neighbours. Its own record lists a doubt.", "r²SCAN+rVV10": 5.9, "HSE06-D3(BJ)": 5.9, "rev-vdW-DF2": 5.38, "RPBE": 4.19, "ωB97M-V": 5.77}, {"member": "NMe₂", "note": "[Al with 2 NMe₂] → [vacancy] + AlF(NMe₂)₂. It starts from a rebuilt surface, 0.97 eV below the prepared one in r²SCAN+rVV10, in which the Al atom has moved 5.5 Å and has 3 F and 3 O as neighbours. Its own record lists a doubt.", "r²SCAN+rVV10": 6.0, "HSE06-D3(BJ)": 6.04, "rev-vdW-DF2": 5.44, "RPBE": 3.53, "ωB97M-V": 6.01}, {"member": "OCH₃", "note": "[Al with 2 OCH₃] → [vacancy] + AlF(OCH₃)₂. It starts from a rebuilt surface, 0.97 eV below the prepared one in r²SCAN+rVV10, in which the Al atom has moved 5.5 Å and has 3 F and 3 O as neighbours. Its own record lists a doubt.", "r²SCAN+rVV10": 5.9, "HSE06-D3(BJ)": 5.84, "rev-vdW-DF2": 5.33, "RPBE": 3.85, "ωB97M-V": 5.83}, {"member": "OH", "note": "[Al with 2 OH] → [vacancy] + AlF(OH)₂. It starts from a rebuilt surface, 0.97 eV below the prepared one in r²SCAN+rVV10, in which the Al atom has moved 5.5 Å and has 3 F and 3 O as neighbours. Its own record lists a doubt.", "r²SCAN+rVV10": 5.51, "HSE06-D3(BJ)": 5.42, "rev-vdW-DF2": 4.94, "RPBE": 3.76, "ωB97M-V": 5.39}, {"member": "OiPr", "note": "[Al with 2 OiPr] → [vacancy] + AlF(OiPr)₂. It starts from a rebuilt surface, 0.97 eV below the prepared one in r²SCAN+rVV10, in which the Al atom has moved 5.5 Å and has 3 F and 3 O as neighbours. Its own record lists a doubt.", "r²SCAN+rVV10": 6.41, "HSE06-D3(BJ)": 6.37, "rev-vdW-DF2": 5.75, "RPBE": 3.74, "ωB97M-V": 6.38}, {"member": "SCH₃", "note": "[Al with 2 SCH₃] → [vacancy] + AlF(SCH₃)₂. It starts from a rebuilt surface, 0.97 eV below the prepared one in r²SCAN+rVV10, in which the Al atom has moved 5.5 Å and has 3 F and 3 O as neighbours. Its own record lists a doubt.", "r²SCAN+rVV10": 5.29, "HSE06-D3(BJ)": 5.45, "rev-vdW-DF2": 4.76, "RPBE": 3.07, "ωB97M-V": 5.21}, {"member": "acac", "note": "[Al with 2 acac] → [vacancy] + AlF(acac)₂. It starts from a rebuilt surface, 0.97 eV below the prepared one in r²SCAN+rVV10, in which the Al atom has moved 5.5 Å and has 3 F and 3 O as neighbours. Its own record lists a doubt.", "r²SCAN+rVV10": 5.28, "HSE06-D3(BJ)": 5.32, "rev-vdW-DF2": 4.7, "RPBE": 2.26, "ωB97M-V": 5.32}, {"member": "acnac", "note": "[Al with 2 acnac] → [vacancy] + AlF(acnac)₂. It starts from a rebuilt surface, 0.97 eV below the prepared one in r²SCAN+rVV10, in which the Al atom has moved 5.5 Å and has 3 F and 3 O as neighbours. With 2 acnac, 1 of the surface's own F has gone to a new site, and that state's energy includes this, on which the methods can differ much. Its own record lists a doubt.", "r²SCAN+rVV10": 5.7, "HSE06-D3(BJ)": 5.79, "rev-vdW-DF2": 5.13, "RPBE": 2.87, "ωB97M-V": 5.77}, {"member": "dmae", "note": "[Al with 2 dmae] → [vacancy] + AlF(dmae)₂. It starts from a rebuilt surface, 0.97 eV below the prepared one in r²SCAN+rVV10, in which the Al atom has moved 5.5 Å and has 3 F and 3 O as neighbours. Its own record lists a doubt.", "r²SCAN+rVV10": 6.09, "HSE06-D3(BJ)": 6.16, "rev-vdW-DF2": 5.45, "RPBE": 2.75, "ωB97M-V": 6.2}, {"member": "hfac", "note": "[Al with 2 hfac] → [vacancy] + AlF(hfac)₂. It starts from a rebuilt surface, 0.97 eV below the prepared one in r²SCAN+rVV10, in which the Al atom has moved 5.5 Å and has 3 F and 3 O as neighbours. By a learned potential, the surface with 2 hfac on its Al atom and 2 F fewer is metastable by about 0.5 eV. Its own record lists a doubt.", "r²SCAN+rVV10": 4.35, "HSE06-D3(BJ)": 3.98, "rev-vdW-DF2": 3.57, "ωB97M-V": 4.35}]}, {"quantity": "the energy of the whole removal from this site, in eV", "methods_and_checks": ["A model of a step in thermal atomic layer etching. Materials and reagents are varied systematically, so this pair needn't be a known or workable etch. Each value is the energy of its equation's right side less the left, so a large positive one is a very unfavourable step. What isn't in square brackets is a gas. Each gas is the one written molecule, though some would condense or form dimers, as those of Al and Ga do strongly. Plane-wave PAW DFT, with no zero-point terms. Learned potentials proposed the structures, r²SCAN+rVV10 converged them, and any other method is a single point on those. RPBE has no dispersion term, so can put a state that dispersion binds, as it does a large adsorbed molecule, far too high. This sort missed our check against the temperatures at which chlorosilanes and TiCl₄ begin to etch fluoride powders, which tests only an order. Over 17 cases, the energy of an atom's whole removal from one flat face in r²SCAN+rVV10 put 28 of 38 like pairs (74%) in the measured order, where the mark was 75% and chance gives 50%. Those cases rest on seven slabs, and no other ligand or sort of surface was tested. With two or more ligands on the atom, one search alone can miss a far lower form. "], "members": [{"member": "Br", "note": "[surface] + 2 HBr → [vacancy] + AlFBr₂ + 2 HF. It starts from a rebuilt surface, 0.97 eV below the prepared one in r²SCAN+rVV10, in which the Al atom has moved 5.5 Å and has 3 F and 3 O as neighbours. Its own record lists a doubt.", "r²SCAN+rVV10": 4.89, "HSE06-D3(BJ)": 4.56, "rev-vdW-DF2": 4.38, "RPBE": 3.25, "ωB97M-V": 4.74}, {"member": "CF₃COO", "note": "[surface] + 2 CF₃COOH → [vacancy] + AlF(CF₃COO)₂ + 2 HF. It starts from a rebuilt surface, 0.97 eV below the prepared one in r²SCAN+rVV10, in which the Al atom has moved 5.5 Å and has 3 F and 3 O as neighbours. Its own record lists a doubt.", "r²SCAN+rVV10": 4.37, "HSE06-D3(BJ)": 4.21, "rev-vdW-DF2": 3.93, "RPBE": 3.08, "ωB97M-V": 4.25}, {"member": "CH₃", "note": "[surface] + 2 CH₄ → [vacancy] + AlF(CH₃)₂ + 2 HF. It starts from a rebuilt surface, 0.97 eV below the prepared one in r²SCAN+rVV10, in which the Al atom has moved 5.5 Å and has 3 F and 3 O as neighbours. Its own record lists a doubt.", "r²SCAN+rVV10": 8.26, "HSE06-D3(BJ)": 7.82, "rev-vdW-DF2": 7.52, "RPBE": 6.41, "ωB97M-V": 7.97}, {"member": "CH₃COO", "note": "[surface] + 2 CH₃COOH → [vacancy] + AlF(CH₃COO)₂ + 2 HF. It starts from a rebuilt surface, 0.97 eV below the prepared one in r²SCAN+rVV10, in which the Al atom has moved 5.5 Å and has 3 F and 3 O as neighbours. Its own record lists a doubt.", "r²SCAN+rVV10": 4.01, "HSE06-D3(BJ)": 3.85, "rev-vdW-DF2": 3.59, "RPBE": 2.78, "ωB97M-V": 3.88}, {"member": "Cl", "note": "[surface] + 2 HCl → [vacancy] + AlFCl₂ + 2 HF. It starts from a rebuilt surface, 0.97 eV below the prepared one in r²SCAN+rVV10, in which the Al atom has moved 5.5 Å and has 3 F and 3 O as neighbours. Its own record lists a doubt.", "r²SCAN+rVV10": 4.89, "HSE06-D3(BJ)": 4.6, "rev-vdW-DF2": 4.36, "RPBE": 3.26, "ωB97M-V": 4.73}, {"member": "C₂H₅", "note": "[surface] + 2 C₂H₆ → [vacancy] + AlF(C₂H₅)₂ + 2 HF. It starts from a rebuilt surface, 0.97 eV below the prepared one in r²SCAN+rVV10, in which the Al atom has moved 5.5 Å and has 3 F and 3 O as neighbours. Its own record lists a doubt.", "r²SCAN+rVV10": 8.46, "HSE06-D3(BJ)": 8.03, "rev-vdW-DF2": 7.7, "RPBE": 6.66, "ωB97M-V": 8.18}, {"member": "H", "note": "[surface] + 2 H₂ → [vacancy] + AlH₂F + 2 HF. It starts from a rebuilt surface, 0.97 eV below the prepared one in r²SCAN+rVV10, in which the Al atom has moved 5.5 Å and has 3 F and 3 O as neighbours. Its own record lists a doubt.", "r²SCAN+rVV10": 7.92, "HSE06-D3(BJ)": 7.4, "rev-vdW-DF2": 7.17, "RPBE": 5.95, "ωB97M-V": 7.56}, {"member": "HCOO", "note": "[surface] + 2 HCOOH → [vacancy] + AlF(HCOO)₂ + 2 HF. It starts from a rebuilt surface, 0.97 eV below the prepared one in r²SCAN+rVV10, in which the Al atom has moved 5.5 Å and has 3 F and 3 O as neighbours. Its own record lists a doubt.", "r²SCAN+rVV10": 4.22, "HSE06-D3(BJ)": 4.07, "rev-vdW-DF2": 3.81, "RPBE": 2.97, "ωB97M-V": 4.08}, {"member": "I", "note": "[surface] + 2 HI → [vacancy] + AlFI₂ + 2 HF. It starts from a rebuilt surface, 0.97 eV below the prepared one in r²SCAN+rVV10, in which the Al atom has moved 5.5 Å and has 3 F and 3 O as neighbours. Its own record lists a doubt.", "r²SCAN+rVV10": 5.1, "HSE06-D3(BJ)": 4.7, "rev-vdW-DF2": 4.57, "RPBE": 3.41, "ωB97M-V": 4.95}, {"member": "Me₂amd", "note": "[surface] + 2 H(Me₂amd) → [vacancy] + AlF(Me₂amd)₂ + 2 HF. It starts from a rebuilt surface, 0.97 eV below the prepared one in r²SCAN+rVV10, in which the Al atom has moved 5.5 Å and has 3 F and 3 O as neighbours. Its own record lists a doubt.", "r²SCAN+rVV10": 4.65, "HSE06-D3(BJ)": 4.36, "rev-vdW-DF2": 4.13, "RPBE": 3.39, "ωB97M-V": 4.52}, {"member": "NH₂", "note": "[surface] + 2 NH₃ → [vacancy] + AlF(NH₂)₂ + 2 HF. It starts from a rebuilt surface, 0.97 eV below the prepared one in r²SCAN+rVV10, in which the Al atom has moved 5.5 Å and has 3 F and 3 O as neighbours. Its own record lists a doubt.", "r²SCAN+rVV10": 6.35, "HSE06-D3(BJ)": 6.05, "rev-vdW-DF2": 5.71, "RPBE": 4.72, "ωB97M-V": 6.11}, {"member": "NMe₂", "note": "[surface] + 2 HNMe₂ → [vacancy] + AlF(NMe₂)₂ + 2 HF. It starts from a rebuilt surface, 0.97 eV below the prepared one in r²SCAN+rVV10, in which the Al atom has moved 5.5 Å and has 3 F and 3 O as neighbours. Its own record lists a doubt.", "r²SCAN+rVV10": 6.47, "HSE06-D3(BJ)": 6.17, "rev-vdW-DF2": 5.8, "RPBE": 4.97, "ωB97M-V": 6.25}, {"member": "OCH₃", "note": "[surface] + 2 CH₃OH → [vacancy] + AlF(OCH₃)₂ + 2 HF. It starts from a rebuilt surface, 0.97 eV below the prepared one in r²SCAN+rVV10, in which the Al atom has moved 5.5 Å and has 3 F and 3 O as neighbours. Its own record lists a doubt.", "r²SCAN+rVV10": 5.46, "HSE06-D3(BJ)": 5.24, "rev-vdW-DF2": 4.85, "RPBE": 3.93, "ωB97M-V": 5.27}, {"member": "OH", "note": "[surface] + 2 H₂O → [vacancy] + AlF(OH)₂ + 2 HF. It starts from a rebuilt surface, 0.97 eV below the prepared one in r²SCAN+rVV10, in which the Al atom has moved 5.5 Å and has 3 F and 3 O as neighbours. Its own record lists a doubt.", "r²SCAN+rVV10": 5.39, "HSE06-D3(BJ)": 5.18, "rev-vdW-DF2": 4.8, "RPBE": 3.81, "ωB97M-V": 5.21}, {"member": "OiPr", "note": "[surface] + 2 iPrOH → [vacancy] + AlF(OiPr)₂ + 2 HF. It starts from a rebuilt surface, 0.97 eV below the prepared one in r²SCAN+rVV10, in which the Al atom has moved 5.5 Å and has 3 F and 3 O as neighbours. Its own record lists a doubt.", "r²SCAN+rVV10": 5.41, "HSE06-D3(BJ)": 5.18, "rev-vdW-DF2": 4.81, "RPBE": 3.99, "ωB97M-V": 5.21}, {"member": "SCH₃", "note": "[surface] + 2 CH₃SH → [vacancy] + AlF(SCH₃)₂ + 2 HF. It starts from a rebuilt surface, 0.97 eV below the prepared one in r²SCAN+rVV10, in which the Al atom has moved 5.5 Å and has 3 F and 3 O as neighbours. Its own record lists a doubt.", "r²SCAN+rVV10": 5.95, "HSE06-D3(BJ)": 5.59, "rev-vdW-DF2": 5.34, "RPBE": 4.3, "ωB97M-V": 5.82}, {"member": "acac", "note": "[surface] + 2 Hacac → [vacancy] + AlF(acac)₂ + 2 HF. It starts from a rebuilt surface, 0.97 eV below the prepared one in r²SCAN+rVV10, in which the Al atom has moved 5.5 Å and has 3 F and 3 O as neighbours. Its own record lists a doubt.", "r²SCAN+rVV10": 3.35, "HSE06-D3(BJ)": 3.19, "rev-vdW-DF2": 3.02, "RPBE": 2.35, "ωB97M-V": 3.12}, {"member": "acnac", "note": "[surface] + 2 Hacnac → [vacancy] + AlF(acnac)₂ + 2 HF. It starts from a rebuilt surface, 0.97 eV below the prepared one in r²SCAN+rVV10, in which the Al atom has moved 5.5 Å and has 3 F and 3 O as neighbours. Its own record lists a doubt.", "r²SCAN+rVV10": 3.56, "HSE06-D3(BJ)": 3.38, "rev-vdW-DF2": 3.2, "RPBE": 2.56, "ωB97M-V": 3.4}, {"member": "dmae", "note": "[surface] + 2 Hdmae → [vacancy] + AlF(dmae)₂ + 2 HF. It starts from a rebuilt surface, 0.97 eV below the prepared one in r²SCAN+rVV10, in which the Al atom has moved 5.5 Å and has 3 F and 3 O as neighbours. Its own record lists a doubt.", "r²SCAN+rVV10": 3.37, "HSE06-D3(BJ)": 3.3, "rev-vdW-DF2": 3.02, "RPBE": 2.7, "ωB97M-V": 3.21}, {"member": "hfac", "note": "[surface] + 2 Hhfac → [vacancy] + AlF(hfac)₂ + 2 HF. It starts from a rebuilt surface, 0.97 eV below the prepared one in r²SCAN+rVV10, in which the Al atom has moved 5.5 Å and has 3 F and 3 O as neighbours. Its own record lists a doubt.", "r²SCAN+rVV10": 3.39, "HSE06-D3(BJ)": 3.25, "rev-vdW-DF2": 3.06, "RPBE": 2.4, "ωB97M-V": 3.22}], "agreement": {"margin": 0.03, "all methods but RPBE": {"on_each_member's_sign": {"agree": 20, "disagree": 0}, "on_each_pair's_order": {"agree": 186, "disagree": 1, "too_close_to_tell": 3}}, "all methods": {"on_each_member's_sign": {"agree": 20, "disagree": 0}, "on_each_pair's_order": {"agree": 181, "disagree": 5, "too_close_to_tell": 4}}, "HSE06-D3(BJ) against r²SCAN+rVV10": {"on_each_member's_sign": {"agree": 20, "disagree": 0}, "on_each_pair's_order": {"agree": 186, "disagree": 0, "too_close_to_tell": 4}, "mean_difference": -0.267, "mean_absolute_difference_as_percent_of_the_mean_size": 5.1, "mean_absolute_difference_in_changes_between_members_as_percent_of_their_mean_size": 7.7}, "rev-vdW-DF2 against r²SCAN+rVV10": {"on_each_member's_sign": {"agree": 20, "disagree": 0}, "on_each_pair's_order": {"agree": 186, "disagree": 0, "too_close_to_tell": 4}, "mean_difference": -0.535, "mean_absolute_difference_as_percent_of_the_mean_size": 10.1, "mean_absolute_difference_in_changes_between_members_as_percent_of_their_mean_size": 9.2}, "ωB97M-V against r²SCAN+rVV10": {"on_each_member's_sign": {"agree": 20, "disagree": 0}, "on_each_pair's_order": {"agree": 186, "disagree": 0, "too_close_to_tell": 4}, "mean_difference": -0.189, "mean_absolute_difference_as_percent_of_the_mean_size": 3.6, "mean_absolute_difference_in_changes_between_members_as_percent_of_their_mean_size": 3.9}, "RPBE against r²SCAN+rVV10": {"on_each_member's_sign": {"agree": 20, "disagree": 0}, "on_each_pair's_order": {"agree": 181, "disagree": 4, "too_close_to_tell": 5}, "mean_difference": -1.43, "mean_absolute_difference_as_percent_of_the_mean_size": 27.1, "mean_absolute_difference_in_changes_between_members_as_percent_of_their_mean_size": 21.5}}}]}